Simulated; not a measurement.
{"formula": "SrRh3Si2", "space_group": "Imma", "property": "Bader charges", "method": {"name": "r²SCAN, with Bader's analysis of the density", "program": "our DFT code", "known_error": "In our tests on over 100 crystals, our DFT code's and VASP's mean charges of an element differed by 0.01 e in the median, and by about 0.3 e at most, in perchlorates, where our DFT code's match a calculation with all the electrons."}, "notes": ["Sites are numbered by element in the order of the structure's list, and are given only where an element's atoms differ by 0.05 e or more.", "A Bader charge is not an oxidation state: in a salt it's usually smaller, and in an alloy it also counts how the atoms share the space.", "Our own script averages the atoms' charges, and gives any maximum of the density on a bond between two like atoms of a non-metal or metalloid to those atoms.", "Electrons between the atoms, as in an electride, count as an atom's unless the density has a maximum there."], "structure": {"cell": {"a": 7.038, "b": 9.883, "c": 5.679}, "sites": [["Sr", "4e", 0, 0.25, 0.7249], ["Rh", "4c", 0.25, 0.25, 0.25], ["Rh", "8f", 0.282, 0, 0], ["Si", "8h", 0, 0.0775, 0.2032]], "relaxed_in": "r²SCAN", "starting_structure": "a calculated one, made by putting other elements into a structure from the Materials Project or the Crystallography Open Database and relaxing it with the learned potential PET-OMat"}, "values": {"mean_charges_e": {"Sr": 1.38, "Rh": -0.85, "Si": 0.58}, "charges_of_unlike_sites_e": {"Rh1": -0.75, "Rh2": -0.89}, "mean_basin_volumes_Å3": {"Sr": 17.0, "Rh": 19.2, "Si": 12.0}}, "ground_state": {"method": "r²SCAN", "program": "our DFT code", "energy_above_hull_meV_per_atom": 0, "magnetic_order": "none"}, "run_times": {"this_property": ["Our DFT code, r²SCAN single point with Bader charges (12 atoms, 576 k-points): 13 s on 16 vCPUs (AMD EPYC)."]}}